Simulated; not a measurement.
{"formula": "Gd3CuSiS7", "space_group": "P6_3", "property": "band gap and magnetic moments under pressure", "method": {"name": "r²SCAN, from cells of slightly less and more volume with the shape and atoms relaxed, at 0 K", "program": "dft", "known_error": "In our tests of r²SCAN on nine mostly stiff crystals without moments, the gap's dE/d ln V was on average 1.0 eV from the measured one and its dE/dP 7 meV per GPa, though a soft crystal's error per GPa can be many times that, and those tests say nothing of a magnet's slopes."}, "notes": ["The remaining notes are on the crystal's structure and ground state.", "The gap in r²SCAN is typically 20 to 30% too narrow, by our tests.", "r²SCAN can choose the wrong magnetic order, or give one to a crystal that really has none."], "caution": "Some of these results are doubtful; see the notes after them.", "values": {"gap_slope_with_pressure_meV_per_GPa": -13.0, "gap_slope_with_log_volume_eV": 0.95, "least_direct_gap_slope_with_log_volume_eV": 0.41, "log_moment_slope_with_log_volume": 0.01, "hydrostatic_bulk_modulus_GPa": 72.8}, "structure": {"cell": {"a": 9.976, "c": 5.72}, "sites": [["Gd", "6c", 0.1271, 0.3571, 0], ["Cu", "2a", 0, 0, 0.4634], ["Si", "2b", "1/3", "2/3", 0.5888], ["S", "2b", "1/3", "2/3", 0.2217], ["S", "6c", 0.0911, 0.2544, 0.4771], ["S", "6c", 0.1088, 0.5851, 0.7349]], "relaxed_in": "r²SCAN", "starting_structure": "a calculated one from the Materials Project"}, "ground_state": {"method": "r²SCAN", "program": "dft", "energy_above_hull_meV_per_atom": 0, "band_gap_eV": 1.9, "magnetic_order": "ferrimagnetic", "kind_of_order_is_decided_in_this_method": false}, "notes_on_the_results": {"notes": ["With 2% less and more volume (steps of 0.02 in ln V), and the shape and atoms relaxed, in the same magnetic order, the pressure changes by +1.53 and −1.38 GPa, which is a bulk modulus of 72.8 GPa. Each 1% of volume changes a by 0.29% and c by 0.41%.", "The r²SCAN gap changes by −20 meV when squeezed and by +18 meV when stretched, so dE/d ln V is 0.95 eV and dE/dP is −13.0 meV per GPa.", "The least direct gap changes by −9 meV when squeezed and by +7 meV when stretched, so its dE/d ln V is 0.41 eV and its dE/dP is −5.6 meV per GPa.", "The integral of the spin density's size, which is 1.79 μB per atom, changes by −0.03% when squeezed and by +0.03% when stretched, so d ln m/d ln V is 0.01. The net moment doesn't change.", "A slope of under 1 eV in the volume is within the method's error, so even its sign is unsure.", "The remaining notes are on the crystal's structure and ground state.", "The magnetic order is undecided, since the lowest states are too close to rank with confidence.", "The gap depends on the order: in r²SCAN and on the same k-points, another state, with opposed spins and no net moment, has a gap that is 0.05 eV wider."]}, "run_times": {"this_property": ["r²SCAN relaxation in a fixed cell, 9 runs (24 atoms, 112 k-points, spin-polarised): from 74 s (1 step) to 4.0 min (5 steps) on 16 vCPUs (AMD EPYC), summing to 24 min.", "r²SCAN single point with band energies, 3 runs (24 atoms, 112 k-points, spin-polarised): from 1.9 min (bands at 75 k-points) to 2.3 min (bands at 76 k-points) on 16 vCPUs (AMD EPYC), summing to 6.1 min.", "Together these used 8.1 vCPU-hours."]}}